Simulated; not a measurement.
{"formula": "LuRu3B2", "space_group": "P6/mmm", "property": "optical response and colour of a metal", "method": {"name": "r²SCAN", "program": "dft", "known_error": "In our tests on 21 metals, its reflectance near 633 nm missed the measured one by 4 percentage points in the median, but by 19 to 28 in copper, TiN and AuAl₂, and in an earlier test by 38 in VN."}, "notes": ["The spectrum is that of independent particles, without local fields or spin–orbit coupling. The free electrons' damping isn't calculated, but taken as 0.1 eV. The transitions between bands are smeared by 0.1 eV, and their lifetimes, which would smooth peaks and dips, are left out.", "A reflectance is a flat surface's at normal incidence, and the colour is that of its mirror reflection in daylight. They and ε are means over polarisations. The film is free-standing and has that mean ε, and the sunlight is AM1.5G. The sphere is far smaller than the wavelength, and a value for a range is a mean over photon energy. The dip is the lowest clear local minimum from 390 to 750 nm, and its place is only rough.", "The lowest plasmon is taken as the first energy at which ε₁ rises through zero with an ε₂ under 2, or under 5 if that zero is sharp. The strongest peak of energy loss can lie far higher. Over 8 eV ε₁ often grazes zero, so the plasmon can be many eV wide, and another zero could have counted. Its energy hasn't been tested against measurement."], "structure": {"cell": {"a": 5.442, "c": 3.005}, "sites": [["Lu", "1a", 0, 0, 0], ["Ru", "3g", 0.5, 0, 0.5], ["B", "2c", "1/3", "2/3", 0]], "relaxed_in": "r²SCAN", "starting_structure": "a measured one from the Crystallography Open Database"}, "values": {"unscreened_plasma_energy_of_free_electrons_eV": 4.53, "least_unscreened_plasma_energy_over_polarisations_eV": 3.84, "polarisation_of_plasmon_and_onset": "along c", "lowest_plasmon_eV": 10.75, "interband_onset_eV": null, "reflectance_percent": {"450 nm": 45, "550 nm": 44, "633 nm": 62, "650 nm": 65}, "permittivity_at_633_nm": {"ε1": -2.7, "ε2": 16}, "dip_in_reflectance": {"wavelength_nm": 530, "reflectance_percent": 43}, "interband_ε2": {"0.5 eV": 55, "0.75 eV": 40, "1 eV": 51, "1.25 eV": 46, "1.5 eV": 22, "2 eV": 16, "3 eV": 15, "5 eV": 8.6}, "plasmonic_quality_−ε1/ε2_at_633_nm": 0.17, "colour_CIELAB": {"L*": 74, "a*": 11, "b*": 4, "C*": 11}, "sunlight_absorbed_by_an_opaque_piece_percent": 38, "daylight_through_a_10_nm_film_percent": 32, "width_of_hyperbolic_range_eV": 0.16, "absorption_of_a_small_sphere_in_water_um2_per_um3": {"400 to 700 nm": 17, "700 to 1350 nm": 4.5}, "mean_interband_ε2_from_800_to_2500_nm": 42}, "ground_state": {"method": "r²SCAN", "program": "dft", "energy_above_hull_meV_per_atom": 35, "magnetic_order": "none"}, "notes_on_the_results": {"notes": ["The free electrons' plasma energy is 4.53 eV (3.8 across c and 5.7 along c). The plasmon is given for light polarised along c, where the crystal conducts best. That polarisation's ε₁ first rises through zero at 1.51 eV, but with an ε₂ of 6.8 that is too damped to count as a plasmon. The lowest zero that is sharp, or has little loss, is the plasmon at 10.75 eV.", "Up to 8 eV, the mean ε₂ of the transitions between bands has a local peak of 52 at 1.1 eV. For light polarised along c, the ε₂ of the transitions between bands is already over 1 at 0.3 eV, the lowest energy that is looked at, so no onset is given. A clear window, in which it stays under 1 just above the plasmon, is looked for only where the plasmon lies under 5 eV.", "At 633 nm, by axis, ε is −7.5 + 7.8i across c and 6.9 + 33i along c. Depending on the polarisation, it reflects 64% across c and 59% along c, a contrast of 5 points.", "Between 0.5 and 5 eV, a small sphere of it in water absorbs with its most prominent peak at 2.10 eV, where its cross-section for each volume is 22 μm² per μm³ and ε is −2.8 + 7.6i for the polarisation that absorbs most. By 5 eV that cross-section has risen further, to 57. The sphere's plasmon needs ε₁ near −3.5 and a small ε₂.", "From 1.62 eV to 1.78 eV the crystal is hyperbolic: ε₁ is negative for one polarisation and positive for another, and in both larger in size than ε₂. The loss matters least at 1.68 eV, where ε is −22 + 15i across c and 13 + 9.0i along c. Its lower end is set by the positive ε₁, and just beyond it ε is 6.8 + 7.1i along c. Its upper end is set by the positive ε₁, and just beyond it ε is 19 + 20i along c."]}, "run_times": {"this_property": ["r²SCAN single point with independent-particle optics (6 atoms, 896 k-points, 45 empty bands): 14 min on 4 vCPUs (AMD EPYC)."]}}